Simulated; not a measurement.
{"formula": "Ag2HgGeTe4", "space_group": "I-4", "property": "band gap under pressure", "method": {"name": "r²SCAN+rVV10, from cells of slightly less and more volume with the shape and atoms relaxed, at 0 K", "program": "dft", "known_error": "In our tests of r²SCAN on nine mostly stiff crystals without moments, the gap's dE/d ln V was on average 1.0 eV from the measured one and its dE/dP 7 meV per GPa, though a soft crystal's error per GPa can be many times that."}, "notes": ["The remaining notes are on the crystal's structure and ground state.", "r²SCAN+rVV10 puts Cu's and Ag's filled d levels too high, so such a compound's gap is typically 0.6 to 1.1 eV too narrow, and can close.", "With spin–orbit coupling a gap in r²SCAN+rVV10 is usually too narrow, so it needn't be nearer the real one than the gap without."], "caution": "Some of these results are doubtful; see the notes after them.", "values": {"gap_slope_with_pressure_meV_per_GPa": 46.8, "gap_slope_with_log_volume_eV": -2.17, "least_direct_gap_slope_with_log_volume_eV": -2.17, "hydrostatic_bulk_modulus_GPa": 46.3}, "structure": {"cell": {"a": 6.38, "c": 12.457}, "sites": [["Ag", "2a", 0, 0, 0], ["Ag", "2c", 0, 0.5, 0.25], ["Hg", "2b", 0, 0, 0.5], ["Ge", "2d", 0, 0.5, 0.75], ["Te", "8g", 0.2333, 0.2568, 0.8696]], "relaxed_in": "r²SCAN+rVV10", "starting_structure": "a calculated one, made by putting other elements into a structure from the Materials Project or the Crystallography Open Database and relaxing it with the learned potential PET-OMat"}, "ground_state": {"method": "r²SCAN+rVV10", "program": "dft", "energy_above_hull_meV_per_atom": 7, "band_gap_eV": 0.1, "band_gap_with_spin_orbit_eV": 0.0, "magnetic_order": "none"}, "notes_on_the_results": {"notes": ["With 1% less and more volume (steps of 0.01 in ln V), and the shape and atoms relaxed, the pressure changes by +0.48 and −0.45 GPa, which is a bulk modulus of 46.3 GPa. Each 1% of volume changes a by 0.33% and c by 0.34%.", "The r²SCAN+rVV10 gap changes by +22 meV when squeezed and by −21 meV when stretched, so dE/d ln V is −2.17 eV and dE/dP is 46.8 meV per GPa.", "The gap stays direct, so the least direct gap has nearly the same slope.", "Spin–orbit coupling closes the gap in r²SCAN+rVV10, so these values, which leave it out, may be far off."]}, "run_times": {"this_property": ["r²SCAN+rVV10 relaxation in a fixed cell, 5 runs (8 atoms, 144 k-points): from 9 s (1 step) to 16 s (3 steps) on 16 vCPUs, summing to 59 s.", "r²SCAN+rVV10 single point with band energies, 3 runs (8 atoms): from 11 s (144 k-points, bands at 126 k-points) to 13 s (5×5×5 k-mesh, bands at 80 k-points) on 16 vCPUs, summing to 37 s.", "Together these used 26 vCPU-minutes."]}}